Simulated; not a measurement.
{"formula": "AgMnSnS4", "space_group": "Imma", "property": "refractive index and optical absorption", "method": {"name": "r²SCAN by independent particles, moved to HSE06's gap, without excitons, local fields, phonons or spin–orbit coupling", "program": "dft", "known_error": "We have no test on magnets, and in our tests on 54 other crystals with direct gaps over 1.2 eV, it missed the refractive index measured below the gap by 3% on average."}, "notes": ["HSE06 can hold up moments and open a false gap in a compound that is really a metal, as many with one d electron or a mixed valence are.", "The onsets share the error of HSE06's gap. In our tests on 44 magnetic insulators of 3d metals, HSE06 missed the measured gap, mostly an edge of absorption, by 0.7 eV on average, and was usually too wide.", "Coordinates of k are in the reciprocal axes of the conventional cell.", "The remaining notes are on the crystal's structure and ground state.", "r²SCAN can choose the wrong magnetic order, or give one to a crystal that really has none."], "caution": "Some of these results are doubtful; see the notes after them.", "structure": {"cell": {"a": 7.153, "b": 7.399, "c": 11.099}, "sites": [["Ag", "4e", 0, 0.25, 0.6473], ["Mn", "4c", 0.25, 0.25, 0.25], ["Sn", "4a", 0, 0, 0], ["S", "8h", 0, 0.0335, 0.2354], ["S", "8i", 0.244, 0.25, 0.0084]], "relaxed_in": "r²SCAN", "starting_structure": "a calculated one from the Alexandria database"}, "values": {"refractive_index_at_long_wavelengths": 3.33, "electronic_permittivity": 11.1, "refractive_index_at_589_nm": 2.78, "refractive_index_at_589_nm_by_polarisation": {"along a": 2.91, "along b": 3.02, "along c": 2.41}, "birefringence_at_long_wavelengths": 0.192, "birefringence_at_589_nm": 0.607, "abbe_number": null, "onset_of_direct_absorption_at_1_per_μm_eV": 0.86, "onset_above_band_gap_eV": 0.14, "onset_of_direct_absorption_at_10_per_μm_eV": 1.11, "direct_absorption_at_589_nm_per_μm": 21, "efficiency_of_an_ideal_solar_cell_0.5_μm_thick_by_direct_absorption_percent": 21.1}, "ground_state": {"method": "r²SCAN", "program": "dft", "energy_above_hull_meV_per_atom": 0, "magnetic_order": "antiferromagnetic"}, "notes_on_the_results": {"notes": ["Every transition is moved up by 0.57 eV, which makes the least direct gap 0.86 eV, as in HSE06. The band gap in HSE06 is 0.72 eV, and without phonons nothing is absorbed between the two.", "The transition across r²SCAN's least direct gap, at a point near k = (0.5, 0.42, 0.5), is weak: its Kane energy 2|p|²/m is 0.31 eV, as a mean over polarisations (0.01 along a, 0.00 along b and 0.92 along c). No transition at that point up to 3.0 eV higher has a mean Kane energy of 1 eV.", "Some polarisation reaches 1 per μm at 0.86 eV, and at 1.06 eV all of them do, a spread of 0.20 eV. By axis, it is first reached at 1.01 eV along a, 1.06 eV along b and 0.86 eV along c.", "Up to 8 eV, the mean ε₂, smoothed, has peaks of 7.8 at 1.4 eV, 5.9 at 3.2 eV, 7.9 at 5.3 eV and 7.5 at 7.1 eV.", "Light of 589 nm lies above the direct gap, so the index there is the real part of a complex one, which we haven't tested and which can change fast with the wavelength. The mean index rises by 0.1537 from 656 to 486 nm, for an Abbe number of 11.5, which doesn't count, since the crystal absorbs at or near those wavelengths.", "The mean indices, the absorption, its onsets and the efficiency are from n and k averaged over the three principal polarisations, whose permittivities are the eigenvalues of the complex tensor. The electronic permittivity is the mean of those eigenvalues in the static limit, and so needn't be the mean index squared. At 589 nm the three polarisations have indices of 2.41, 2.91 and 3.02, and coefficients 4πk/λ of 8.2, 26 and 29 per μm. Where the polarisations differ much, a real film or powder can be far from their mean, depending on its grains' size and orientation.", "Sunlight (AM1.5G) offers 59.6 mA/cm² above the band gap of 0.72 eV, of which a film 500 nm thick on a mirror, with no reflection at its front, absorbs 52.2 by direct transitions. With only the radiative loss of a perfect absorber with that gap, a film's efficiency would be 21.1%. That is as uncertain as the absorption near the edge.", "The shift exceeds the gap that it corrects, so the strength of the absorption near the edge is uncertain. Where that absorption is strong, the index is uncertain too, even at long wavelengths. In a magnet one shift for all transitions is crude, and those within an ion's own shell, which colour many such crystals, are missing.", "The remaining notes are on the crystal's structure and ground state.", "Calculated moments can open a gap as narrow as this crystal's in one that is really a metal, as r²SCAN's do in TaSe₂, though a real gap may also be wider."]}, "run_times": {"this_property": ["HSE06 single point with band energies, 3 runs (14 atoms, 3×3×3 k-mesh, spin-polarised): from 42 s (bands at 7 k-points) to 45 s (bands at 6 k-points) on 16 vCPUs (AMD EPYC), summing to 2.1 min.", "PBEsol+U single point, 2 runs (14 atoms, 2×2×2 k-mesh, spin-polarised): 7 s each on 4 vCPUs (AMD EPYC).", "PBEsol+U search for the lowest filling of the orbitals (14 atoms, 2×2×2 k-mesh, spin-polarised, light settings): 9 s on 4 vCPUs (AMD EPYC).", "HSE06 single point with band energies (14 atoms, 3×3×3 k-mesh, bands at 7 k-points, spin-polarised): 3.8 min on 16 vCPUs (AMD EPYC).", "r²SCAN single point with independent-particle optics, 2 runs (14 atoms, 128 k-points, spin-polarised): 26 s (1 k-point for the optics, 28 empty bands) and 7.3 min (67 empty bands) on 16 vCPUs (AMD EPYC).", "Together these used 3.7 vCPU-hours."]}}